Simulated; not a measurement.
{"material": "amorphous La₁O₀.₉₁N₀.₃₉ on monolayer MoTe₂", "family": "amorphous insulators on monolayer channels", "design": {"channel": "MoTe2", "host": "La", "guest": null, "share": 0.3, "nitrogen": 0.3}, "what": "one periodic stack of partly crystallised La₁O₀.₉₁N₀.₃₉ and monolayer MoTe₂, with two interfaces", "formula": "La54Mo12H8N22O52Te24", "method": "A stack is periodic, with one perfect trigonal prismatic sheet of 12 formula units between the two faces of a film of the insulator. The film was melted and quenched alone by the learned potential PET-MAD, with every mass set to 25 u, and four hydrogens on each face, which extra anions balance (two H₂O in an oxide). Restraints kept it within 21 Å, the anions apart, and each hydrogen on an anion near its face. That potential, with D3's dispersion, laid the sheet on the film and set the stack's height. Then r²SCAN+rVV10 relaxed its atoms for up to about eight steps at Γ, and r²SCAN at one other k-point lined up the sheet and the film's middle by the potentials at their atoms. The insulator's edges are medians over 6 cells of the glass alone, which PET-MAD quenched and r²SCAN relaxed. They are from PBE0 with 1/ε∞ of exact exchange, in one snapshot of PET-MAD's zero-point and 300 K vibrations. The sheet is cut from the 2H crystal, as r²SCAN+rVV10 relaxes that. Its edges are the free sheet's in HSE06, each moved as spin–orbit coupling moves r²SCAN's. The code is our DFT code, but for the crystal, the spin–orbit shifts and the glass's ε∞, which are VASP's.", "check_against_measurements": {"summary": "This method failed its check, against 20 barriers for holes by photoemission on MoS₂ and WS₂ of one or more layers. A change of insulator was 1.31 eV off (root mean square), where 0.5 was allowed and predicting no change gives 1.28. The values were 1.0 eV off, and the worst, one each of TiO₂ and ZnO, 2.5 eV. Three changes of channel on silica were 0.95 eV off, against 0.57. Six conduction edges by internal photoemission were from 0.4 eV too low to 1.4 eV too high. These figures are from before hydrogen was tethered to the anions in the melt. The channel's gap, which the barrier for electrons subtracts, is unchecked, as are the density, the permittivity and the bonds.", "properties": {}}, "caveats": ["The barriers rest on the dipoles of the film's faces, which the potential and the assumed amount of hydrogen set, and the standard errors leave that out. The potential feels no long-range field, and nothing keeps a film unpolarised. So a stack's barriers are for the film's middle, between faces whose own can differ by 2 eV. An insulator that is grown on a sheet may meet it quite differently, and its screening of the sheet's gap isn't included.", "A stack has a gap if r²SCAN gives it over 0.3 eV at its one k-point. The others are averaged in, and the mean is unsound if they are the majority.", "By our own rule, a cell is partly crystallised if its cations' strongest Bragg peak is over half a perfect crystal's. Glassy ones have 0.15 to 0.4 of it, and some lie between.", "The hybrid's gaps of these glasses can miss those of real films by about 2 eV either way. Silica's is 9.9 eV against a measured 8.9 (Afanas'ev and Stesmans, 2000).", "The quick quench leaves defects in some films, such as molecules of water, or silicon with under four anions."], "this_stack": {"electron_barrier_ev": null, "hole_barrier_ev": null, "r2scan_gap_at_one_k_point_ev": 0.02}, "mean_of_all_stacks": {"electron_barrier_ev": null, "hole_barrier_ev": null, "percent_with_a_gap": 0.0}, "partly_crystallised": true, "strongest_bragg_peak_of_the_cations": 0.814, "closest_pair_across_without_hydrogen": {"atoms": "Te–N", "angstrom": 3.14}, "hydrogens_on_no_anion": 0, "oxygens_with_two_or_more_hydrogens": 0, "quench_ps": 15.6, "structure_from_learned_potential": {"lattice_angstrom": [[12.271, 0.0, 0.0], [-6.135, 10.627, 0.0], [0.0, 0.0, 26.033]], "sites_fractional": [["Mo", 0.1524, 0.6533, 0.0617], ["Te", 0.824, 0.3202, 0.9893], ["Te", 0.8216, 0.3139, 0.1298], ["Mo", 0.3283, 0.9808, 0.0612], ["Te", 0.9844, 0.6471, 0.9917], ["Te", 0.9853, 0.6491, 0.1321], ["Mo", 0.1562, 0.1565, 0.0578], ["Te", 0.8208, 0.8133, 0.9877], ["Te", 0.8184, 0.8182, 0.1296], ["Mo", 0.3299, 0.4834, 0.06], ["Te", 0.9896, 0.1529, 0.987], ["Te", 0.9888, 0.1555, 0.1241], ["Mo", 0.4699, 0.7961, 0.0579], ["Te", 0.1592, 0.4856, 0.9937], ["Te", 0.1557, 0.482, 0.1272], ["Mo", 0.4822, 0.3089, 0.0612], ["Te", 0.1544, 0.9798, 0.9935], ["Te", 0.1538, 0.9824, 0.1245], ["Mo", 0.6515, 0.6587, 0.06], ["Te", 0.325, 0.3165, 0.989], ["Te", 0.3193, 0.3142, 0.1299], ["Mo", 0.8322, 0.9828, 0.0562], ["Te", 0.4864, 0.6452, 0.9866], ["Te", 0.4853, 0.6479, 0.1315], ["Mo", 0.6555, 0.1601, 0.0581], ["Te", 0.3143, 0.8125, 0.9903], ["Te", 0.3214, 0.8139, 0.1316], ["Mo", 0.8249, 0.4817, 0.0616], ["Te", 0.4839, 0.1452, 0.9909], ["Te", 0.4907, 0.1486, 0.1313], ["Mo", 0.9784, 0.8083, 0.0604], ["Te", 0.654, 0.485, 0.9959], ["Te", 0.6529, 0.4852, 0.1277], ["Mo", 0.9846, 0.3165, 0.058], ["Te", 0.6497, 0.9781, 0.9924], ["Te", 0.651, 0.9767, 0.1167], ["La", 0.54, 0.4699, 0.6105], ["O", 0.7802, 0.9262, 0.3658], ["O", 0.2146, 0.4882, 0.2832], ["O", 0.1176, 0.5971, 0.3636], ["N", 0.3418, 0.0324, 0.4508], ["O", 0.786, 0.6001, 0.3644], ["N", 0.9784, 0.6714, 0.7809], ["La", 0.8805, 0.8128, 0.3936], ["La", 0.5889, 0.4759, 0.8453], ["O", 0.3376, 0.4185, 0.7879], ["La", 0.9156, 0.1484, 0.3881], ["La", 0.2593, 0.8208, 0.8559], ["La", 0.0982, 0.9296, 0.2872], ["N", 0.2205, 0.8204, 0.2904], ["O", 0.7715, 0.2482, 0.6336], ["O", 0.9924, 0.6945, 0.4513], ["N", 0.7873, 0.9291, 0.6151], ["O", 0.7038, 0.0814, 0.4237], ["La", 0.7731, 0.2503, 0.266], ["La", 0.1197, 0.9329, 0.4855], ["La", 0.4515, 0.9322, 0.2768], ["O", 0.4444, 0.2438, 0.5936], ["N", 0.8853, 0.4778, 0.2908], ["La", 0.2116, 0.5002, 0.4095], ["La", 0.466, 0.6101, 0.744], ["N", 0.112, 0.9252, 0.8494], ["N", 0.3105, 0.7139, 0.4522], ["O", 0.7908, 0.607, 0.8743], ["La", 0.7843, 0.5867, 0.7247], ["La", 0.7631, 0.933, 0.7366], ["O", 0.8901, 0.8317, 0.7252], ["O", 0.1121, 0.9208, 0.3781], ["La", 0.5498, 0.1435, 0.3898], ["N", 0.5353, 0.1588, 0.7101], ["N", 0.7054, 0.7271, 0.4566], ["O", 0.4674, 0.947, 0.8815], ["O", 0.8811, 0.803, 0.2965], ["O", 0.6651, 0.0247, 0.2368], ["N", 0.8949, 0.1754, 0.3001], ["La", 0.4232, 0.5584, 0.2997], ["La", 0.8639, 0.7905, 0.8307], ["N", 0.7785, 0.5868, 0.6097], ["O", 0.3253, 0.3341, 0.6643], ["O", 0.2614, 0.1205, 0.2443], ["La", 0.1588, 0.3088, 0.7306], ["O", 0.8832, 0.1521, 0.531], ["N", 0.431, 0.9171, 0.6103], ["La", 0.1105, 0.5982, 0.2746], ["La", 0.0944, 0.2402, 0.5049], ["O", 0.1613, 0.2866, 0.4192], ["La", 0.4825, 0.6186, 0.4929], ["O", 0.1237, 0.9398, 0.6472], ["O", 0.3057, 0.3244, 0.3089], ["La", 0.1217, 0.8997, 0.7489], ["O", 0.968, 0.357, 0.4284], ["La", 0.8909, 0.5014, 0.8462], ["O", 0.4539, 0.6012, 0.5877], ["N", 0.5604, 0.1551, 0.2972], ["O", 0.198, 0.1371, 0.7566], ["La", 0.5473, 0.1344, 0.8346], ["O", 0.4371, 0.578, 0.3893], ["N", 0.6719, 0.4121, 0.7762], ["O", 0.2324, 0.5129, 0.6927], ["La", 0.5915, 0.4755, 0.402], ["O", 0.7904, 0.2723, 0.8264], ["N", 0.6388, 0.6892, 0.8031], ["O", 0.9239, 0.8309, 0.539], ["O", 0.5773, 0.4944, 0.2934], ["N", 0.6383, 0.3206, 0.8924], ["O", 0.4304, 0.2475, 0.8288], ["N", 0.1108, 0.5936, 0.8771], ["La", 0.899, 0.8196, 0.6284], ["N", 0.9832, 0.0248, 0.2274], ["La", 0.5527, 0.14, 0.6181], ["La", 0.7869, 0.5939, 0.2746], ["O", 0.1146, 0.5886, 0.5972], ["O", 0.5548, 0.8083, 0.6999], ["N", 0.0682, 0.4025, 0.7881], ["La", 0.2184, 0.479, 0.8507], ["La", 0.886, 0.4685, 0.6115], ["N", 0.5472, 0.4673, 0.5083], ["La", 0.4495, 0.2358, 0.5017], ["O", 0.8345, 0.9667, 0.8257], ["La", 0.7908, 0.6087, 0.5097], ["La", 0.2124, 0.8113, 0.6215], ["La", 0.4527, 0.2921, 0.7374], ["La", 0.2349, 0.8175, 0.3866], ["O", 0.3319, 0.9643, 0.7902], ["La", 0.4477, 0.927, 0.7289], ["La", 0.7528, 0.2663, 0.7343], ["La", 0.221, 0.155, 0.8454], ["O", 0.2182, 0.1441, 0.5263], ["O", 0.1122, 0.2569, 0.8661], ["La", 0.0966, 0.5786, 0.7378], ["O", 0.5745, 0.1475, 0.5256], ["La", 0.7992, 0.9226, 0.5103], ["O", 0.2008, 0.8243, 0.5323], ["La", 0.7802, 0.2572, 0.4871], ["O", 0.105, 0.2567, 0.6032], ["O", 0.2197, 0.791, 0.7088], ["N", 0.6893, 0.3577, 0.4293], ["La", 0.1149, 0.2478, 0.2691], ["La", 0.5707, 0.8345, 0.3937], ["La", 0.2298, 0.1625, 0.3867], ["La", 0.8969, 0.4938, 0.3882], ["O", 0.5471, 0.7914, 0.3036], ["La", 0.4192, 0.9156, 0.5051], ["La", 0.5794, 0.8525, 0.8466], ["La", 0.2298, 0.1553, 0.6179], ["La", 0.5591, 0.8185, 0.6112], ["O", 0.8861, 0.4691, 0.5229], ["La", 0.7847, 0.9393, 0.2799], ["O", 0.5682, 0.5135, 0.6981], ["O", 0.0715, 0.0976, 0.3302], ["La", 0.1108, 0.6135, 0.5034], ["O", 0.3742, 0.7132, 0.81], ["O", 0.5724, 0.8398, 0.518], ["La", 0.9171, 0.1875, 0.8267], ["O", 0.2068, 0.4641, 0.5104], ["O", 0.4532, 0.9226, 0.3636], ["La", 0.2375, 0.4824, 0.6073], ["La", 0.4599, 0.2769, 0.2802], ["La", 0.8895, 0.1481, 0.6245], ["O", 0.4496, 0.267, 0.3712], ["O", 0.9814, 0.021, 0.4529], ["O", 0.9083, 0.1553, 0.7212], ["N", 0.6299, 0.0057, 0.7836], ["O", 0.8955, 0.4733, 0.6997], ["H", 0.016, 0.9907, 0.1992], ["H", 0.2602, 0.0951, 0.209], ["H", 0.6584, 0.0047, 0.2003], ["H", 0.9331, 0.0534, 0.2055], ["H", 0.112, 0.6064, 0.916], ["H", 0.5742, 0.3108, 0.9198], ["H", 0.7078, 0.3209, 0.9133], ["H", 0.0741, 0.897, 0.8856]]}, "structure_after_r2scan": {"lattice_angstrom": [[12.271, 0.0, 0.0], [-6.135, 10.627, 0.0], [0.0, 0.0, 26.033]], "sites_fractional": [["Mo", 0.1201, 0.6469, 0.0585], ["Te", 0.7961, 0.3054, 0.9849], ["Te", 0.79, 0.3012, 0.1285], ["Mo", 0.3043, 0.971, 0.0576], ["Te", 0.9548, 0.6338, 0.9856], ["Te", 0.9546, 0.6348, 0.131], ["Mo", 0.122, 0.1519, 0.057], ["Te", 0.7872, 0.8007, 0.9836], ["Te", 0.7854, 0.8015, 0.1318], ["Mo", 0.3046, 0.4688, 0.0574], ["Te", 0.9525, 0.1348, 0.9854], ["Te", 0.9514, 0.141, 0.1265], ["Mo", 0.4355, 0.7763, 0.0548], ["Te", 0.1262, 0.4722, 0.9935], ["Te", 0.1236, 0.4699, 0.1221], ["Mo", 0.4358, 0.2819, 0.0597], ["Te", 0.1183, 0.9672, 0.9951], ["Te", 0.1205, 0.9664, 0.1179], ["Mo", 0.6191, 0.6577, 0.0587], ["Te", 0.2915, 0.301, 0.9857], ["Te", 0.2861, 0.3024, 0.1304], ["Mo", 0.8042, 0.9627, 0.0569], ["Te", 0.4545, 0.6314, 0.9825], ["Te", 0.4513, 0.6345, 0.1308], ["Mo", 0.6203, 0.1575, 0.0547], ["Te", 0.2841, 0.8015, 0.9863], ["Te", 0.2899, 0.8022, 0.1286], ["Mo", 0.8062, 0.4695, 0.0583], ["Te", 0.449, 0.1331, 0.9839], ["Te", 0.4565, 0.133, 0.1309], ["Mo", 0.9331, 0.7817, 0.0578], ["Te", 0.6187, 0.4719, 0.0], ["Te", 0.622, 0.4705, 0.1213], ["Mo", 0.9469, 0.2948, 0.0563], ["Te", 0.6224, 0.9673, 0.9928], ["Te", 0.6166, 0.966, 0.1127], ["La", 0.5483, 0.4738, 0.6137], ["O", 0.7924, 0.9321, 0.3705], ["O", 0.2261, 0.4926, 0.2927], ["O", 0.1249, 0.6042, 0.3621], ["N", 0.3447, 0.0353, 0.4531], ["O", 0.7909, 0.5996, 0.3613], ["N", 0.9668, 0.6773, 0.7842], ["La", 0.8961, 0.8118, 0.3921], ["La", 0.5778, 0.4876, 0.8456], ["O", 0.3394, 0.4245, 0.7939], ["La", 0.924, 0.152, 0.3951], ["La", 0.271, 0.835, 0.8513], ["La", 0.1138, 0.9311, 0.2843], ["N", 0.2457, 0.828, 0.2911], ["O", 0.7867, 0.2624, 0.6075], ["O", 0.9939, 0.6968, 0.4479], ["N", 0.795, 0.929, 0.6072], ["O", 0.732, 0.1128, 0.4287], ["La", 0.7906, 0.2591, 0.2665], ["La", 0.1246, 0.9265, 0.4896], ["La", 0.4786, 0.9379, 0.2814], ["O", 0.4552, 0.2502, 0.5942], ["N", 0.8994, 0.4855, 0.2876], ["La", 0.2202, 0.4957, 0.3952], ["La", 0.4648, 0.6155, 0.7441], ["N", 0.1191, 0.9285, 0.8492], ["N", 0.3259, 0.6971, 0.4508], ["O", 0.7813, 0.6114, 0.8791], ["La", 0.7881, 0.5859, 0.7261], ["La", 0.7763, 0.9431, 0.737], ["O", 0.8963, 0.8378, 0.7232], ["O", 0.1282, 0.921, 0.3757], ["La", 0.5708, 0.1509, 0.3944], ["N", 0.5606, 0.1724, 0.7081], ["N", 0.7106, 0.7132, 0.4512], ["O", 0.4731, 0.956, 0.8832], ["O", 0.8942, 0.8096, 0.2954], ["O", 0.6945, 0.0328, 0.234], ["N", 0.9125, 0.1902, 0.3066], ["La", 0.4417, 0.5627, 0.2934], ["La", 0.8672, 0.7932, 0.833], ["N", 0.7851, 0.5889, 0.6133], ["O", 0.3325, 0.3491, 0.6616], ["O", 0.2728, 0.1265, 0.2423], ["La", 0.1518, 0.3034, 0.7311], ["O", 0.8989, 0.1504, 0.5242], ["N", 0.4392, 0.9198, 0.608], ["La", 0.1237, 0.6039, 0.2739], ["La", 0.1119, 0.2492, 0.5055], ["O", 0.167, 0.2877, 0.4181], ["La", 0.456, 0.6122, 0.4969], ["O", 0.1328, 0.9407, 0.6452], ["O", 0.3161, 0.3268, 0.3115], ["La", 0.1216, 0.9046, 0.7453], ["O", 0.0017, 0.3913, 0.4403], ["La", 0.8669, 0.4944, 0.8487], ["O", 0.4608, 0.6047, 0.5918], ["N", 0.5832, 0.161, 0.301], ["O", 0.1984, 0.1375, 0.754], ["La", 0.5576, 0.1495, 0.8394], ["O", 0.4527, 0.5819, 0.3815], ["N", 0.6793, 0.4217, 0.7841], ["O", 0.2336, 0.5182, 0.7028], ["La", 0.599, 0.4835, 0.4039], ["O", 0.7899, 0.2742, 0.8347], ["N", 0.6346, 0.6968, 0.8065], ["O", 0.9257, 0.8251, 0.5369], ["O", 0.5828, 0.4877, 0.2852], ["N", 0.6272, 0.3333, 0.8989], ["O", 0.4328, 0.2543, 0.83], ["N", 0.1182, 0.5986, 0.8579], ["La", 0.904, 0.8208, 0.6265], ["N", 0.0097, 0.0283, 0.2242], ["La", 0.565, 0.1472, 0.6158], ["La", 0.7964, 0.5976, 0.273], ["O", 0.1295, 0.5868, 0.5983], ["O", 0.5689, 0.8184, 0.7007], ["N", 0.0611, 0.3694, 0.793], ["La", 0.2156, 0.4639, 0.854], ["La", 0.9047, 0.4814, 0.6172], ["N", 0.5438, 0.4657, 0.5044], ["La", 0.4526, 0.237, 0.4997], ["O", 0.8463, 0.9763, 0.8262], ["La", 0.8017, 0.6055, 0.5091], ["La", 0.2223, 0.8073, 0.622], ["La", 0.4679, 0.2925, 0.7388], ["La", 0.2482, 0.8189, 0.3863], ["O", 0.347, 0.9884, 0.7898], ["La", 0.4566, 0.9315, 0.7319], ["La", 0.7707, 0.2575, 0.7402], ["La", 0.2241, 0.1553, 0.8431], ["O", 0.2271, 0.146, 0.5281], ["O", 0.1186, 0.2555, 0.8791], ["La", 0.1028, 0.5823, 0.7531], ["O", 0.5736, 0.1442, 0.5223], ["La", 0.8062, 0.9215, 0.5073], ["O", 0.2117, 0.8139, 0.531], ["La", 0.7936, 0.271, 0.4958], ["O", 0.109, 0.2532, 0.6041], ["O", 0.2144, 0.7879, 0.7129], ["N", 0.7067, 0.3701, 0.434], ["La", 0.1252, 0.2524, 0.274], ["La", 0.5758, 0.8126, 0.3928], ["La", 0.2317, 0.1528, 0.3895], ["La", 0.9066, 0.5001, 0.3893], ["O", 0.5662, 0.7938, 0.3022], ["La", 0.4298, 0.9172, 0.505], ["La", 0.5884, 0.8623, 0.8454], ["La", 0.2406, 0.1603, 0.6191], ["La", 0.5688, 0.822, 0.6114], ["O", 0.9038, 0.4857, 0.5281], ["La", 0.8158, 0.9581, 0.2841], ["O", 0.5715, 0.512, 0.7025], ["O", 0.0768, 0.0895, 0.3288], ["La", 0.1232, 0.5956, 0.5034], ["O", 0.393, 0.7496, 0.7999], ["O", 0.5769, 0.8343, 0.5161], ["La", 0.9159, 0.1864, 0.8443], ["O", 0.2333, 0.4692, 0.5211], ["O", 0.4719, 0.9247, 0.3697], ["La", 0.2464, 0.4794, 0.6157], ["La", 0.4659, 0.2711, 0.2863], ["La", 0.8929, 0.1493, 0.6174], ["O", 0.4557, 0.2637, 0.3779], ["O", 0.0003, 0.0188, 0.4522], ["O", 0.9003, 0.1572, 0.7102], ["N", 0.6449, 0.0222, 0.7848], ["O", 0.9079, 0.4684, 0.7078], ["H", 0.084, 0.0641, 0.1992], ["H", 0.2751, 0.1045, 0.2063], ["H", 0.6697, 0.0034, 0.1989], ["H", 0.936, 0.9925, 0.1988], ["H", 0.1053, 0.6143, 0.8958], ["H", 0.5426, 0.3141, 0.9139], ["H", 0.6872, 0.374, 0.929], ["H", 0.0822, 0.896, 0.8853]]}, "definitions": "The barrier for holes is the channel's valence edge less the insulator's, and that for electrons is the insulator's conduction edge less the channel's. By our own rule, the glass's valence edge passes over one filled level for every 20 anions, which in oxides usually puts it 0.2 to 0.7 eV under the highest, and with nitrogen can put it further. Its conduction edge passes over up to as many empty levels that are spread over fewer than ten atoms.", "notes_on_the_results": {"why_null": "Most of this design's stacks have no gap, so charge can cross their interfaces and pin the line-up. The mean barriers are left null, as are those of each stack with no gap."}, "run_times": ["r²SCAN and HSE06 on the channel in our DFT code, 2 runs (3 to 12 atoms): 17 to 235 s each on 16 vCPUs (AMD EPYC, Intel Xeon).", "melt, quench and vibrations of the glass with PET-MAD, 6 runs (92 atoms): 809 to 1,671 s each on 4 vCPUs (AMD EPYC, Intel Xeon).", "r²SCAN relaxation of the glass in our DFT code, 6 runs (92 atoms): 412 to 1,314 s each on 16 vCPUs (AMD EPYC).", "levels of the glass in our DFT code, once with HSE06 and twice with dielectric-dependent PBE0, 6 runs (92 atoms): 327 to 481 s each on 16 vCPUs (AMD EPYC).", "melt and quench of the film with PET-MAD, 16 runs (136 atoms): 1,942 to 4,006 s each on 4 vCPUs (AMD EPYC).", "relaxation of the sheet on the film with PET-MAD and D3, 16 runs (172 atoms): 446 to 1,077 s each on 4 vCPUs (AMD EPYC).", "r²SCAN+rVV10 relaxation of the stack in our DFT code, 16 runs (172 atoms): 159 to 588 s each on 16 vCPUs (AMD EPYC, Intel Xeon)."]}